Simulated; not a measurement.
{"formula": "CsHg2UI6", "space_group": "R-3", "property": "refractive index and optical absorption", "method": {"name": "r²SCAN+U by independent particles, moved to HSE06's gap, without excitons, local fields, phonons or spin–orbit coupling", "program": "dft", "known_error": "We have no test on magnets, and in our tests on 54 other crystals with direct gaps over 1.2 eV, it missed the refractive index measured below the gap by 3% on average."}, "notes": ["Spin–orbit coupling, which is left out, splits a partly filled f shell, and may change the gap and this spectrum markedly.", "The onsets share the error of HSE06's gap. We have no test on such magnets, and in our tests on four magnetic dioxides of actinides HSE06 missed the measured gap by 0.3 eV on average.", "The remaining notes are on the crystal's structure and ground state.", "The ground state's moments on uranium are the spins alone, without the orbital moments that spin–orbit coupling brings. The real moments on uranium, and their order, may be quite different, or they may vanish.", "In our tests on UO₂, CeO₂ and CeF₃, the gap in r²SCAN+U was about 1 to 3 eV too narrow (against the measured gaps in Chen and Kaltsoyannis, J. Phys. Chem. C 126, 11426, 2022; Lukens et al., Chemical Science, 2023; and Itoh et al., Journal of Luminescence, 2009).", "r²SCAN+U can choose the wrong magnetic order, or give one to a crystal that really has none."], "values": {"refractive_index_at_long_wavelengths": 2.11, "electronic_permittivity": 4.45, "refractive_index_at_589_nm": 1.74, "refractive_index_at_589_nm_by_polarisation": {"across c": 1.79, "along c": 1.69}, "birefringence_at_long_wavelengths": 0.012, "birefringence_at_589_nm": 0.096, "abbe_number": null, "onset_of_direct_absorption_at_1_per_μm_eV": 1.7, "onset_above_band_gap_eV": 0.02, "onset_of_direct_absorption_at_10_per_μm_eV": 1.92, "direct_absorption_at_589_nm_per_μm": 13, "efficiency_of_an_ideal_solar_cell_0.5_μm_thick_by_direct_absorption_percent": 28.1}, "structure": {"cell": {"a": 9.85, "c": 17.939}, "sites": [["Cs", "3a", 0, 0, 0], ["Hg", "6c", 0, 0, 0.2203], ["U", "3b", 0, 0, 0.5], ["I", "18f", 0.0226, 0.2543, 0.594]], "relaxed_in": "r²SCAN+U (U = 1 eV on uranium)", "starting_structure": "a calculated one from the Alexandria database"}, "ground_state": {"method": "r²SCAN+U", "program": "dft", "energy_above_hull_meV_per_atom": 174, "magnetic_order": "antiferromagnetic"}, "notes_on_the_results": {"notes": ["Every transition is moved up by 0.59 eV, which makes the least direct gap 1.69 eV, as in HSE06. That is also its band gap.", "The transition across r²SCAN+U's least direct gap is weak: its Kane energy 2|p|²/m is 0.08 eV, as a mean over polarisations (0.09 across c and 0.04 along c). That is summed over the 3 transitions within about 0.03 eV of the lowest. The first transition at that point whose mean Kane energy is 1 eV or more lies 2.40 eV higher.", "The polarisations' onsets lie close together: their spread, from where one reaches 1 per μm to where all do, is 0.02 eV.", "Up to 9 eV, the mean ε₂, smoothed by 0.1 eV, has 6 peaks, of which the lowest in energy and the most prominent are 3.0 at 2.0 eV, 2.2 at 2.7 eV, 3.4 at 4.5 eV and 4.6 at 5.7 eV.", "Light of 589 nm lies above the direct gap, so the index there is the real part of a complex one, which we haven't tested and which can change fast with the wavelength. The mean index doesn't rise from 656 nm to 486, where it is 2.71 and 2.38, so it has no Abbe number.", "Sunlight (AM1.5G) offers 22.9 mA/cm² above the band gap of 1.69 eV, of which a film 500 nm thick on a mirror, with no reflection at its front, absorbs 22.0. With only the radiative loss of a perfect absorber with that gap, a film's efficiency would be 28.1%.", "In a magnet one shift for all transitions is crude, and those within an ion's own shell, which colour many such crystals, are missing. With uranium, spin–orbit coupling could lower the edge by anything from almost nothing to about 1.2 eV, and no value from this spectrum is corrected for that. If p, d or f levels of Hg, uranium and I form a band edge, spin–orbit coupling mixes them, which can brighten a weak or forbidden transition, though not one that parity forbids. r²SCAN+U misplaces the f levels of uranium, so the transitions from or to them are unreliable.", "The remaining notes are on the crystal's structure and ground state.", "The spins lie 8.3 Å or more apart and hardly couple, so they would be paramagnetic at all but the lowest temperatures."]}, "run_times": {"this_property": ["HSE06 single point with band energies, 2 runs (20 atoms, 2×2×2 k-mesh, bands at 1 k-point, spin-polarised): 8.8 to 11 min each on 32 vCPUs (Intel Xeon).", "PBEsol+U single point, 2 runs (20 atoms, 4 k-points, spin-polarised): 37 to 72 s each on 4 vCPUs (Intel Xeon).", "PBEsol+U search for the lowest filling of the orbitals (20 atoms, 4 k-points, spin-polarised, light settings): 14 min on 4 vCPUs (Intel Xeon).", "r²SCAN+U single point with independent-particle optics, 2 runs (20 atoms, 50 k-points, spin-polarised): 84 s (1 k-point for the optics, 63 empty bands) and 36 min (186 empty bands, k·p interpolation between the k-points) on 16 vCPUs (Intel Xeon).", "Together these used 22 vCPU-hours."]}}